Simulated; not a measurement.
{"formula": "Mn2Au3Al", "space_group": "Cmmm", "property": "orbital make-up of the electronic states", "method": {"name": "r²SCAN, with Löwdin's projections of the states", "program": "our DFT code", "known_error": "In our tests on 61 crystals, our DFT code and VASP agreed within 0.05 eV on a centre and 1 point on a share nine times in ten, but another choice of orbitals often changes a share by 10 to 60% of itself, and typically moves a centre by 0.1 eV, or by 0.3 for an early metal's d and 0.7 for a metal's p."}, "notes": ["Our DFT code projects the states on free atoms' orbitals, made orthogonal by Löwdin's method, and our own script averages over energy, so counts and shares are approximate.", "A shell's centre is the mean energy of the middle 80% of its filled states, over all its element's atoms, and its marks are the means around their 10% and 90% points. Its count includes its share of the bonds, so a formally empty shell has one too.", "Energies are from the Fermi level, and states are counted down to −12 eV, or −17 for Al 3p. A shell may have gaps between its marks, so its centre is a mean and needn't be a level. Weight in a distant band can pull a mark far out, and the centre too.", "Densities of states are of both spins, and are converged to about 5%, except beside narrow peaks and in dips. Those at the Fermi level are averaged over about 0.1 eV, so beside a steep edge they take in its tail.", "These states are calculated without spin–orbit coupling, which would split Au 5d.", "The remaining notes are on the crystal's structure and ground state.", "r²SCAN can give a metal moments that are too large, or that the real one lacks, and can choose the wrong order.", "r²SCAN's large moments on Mn made several metals' volumes over 5% too large in our tests."], "caution": "Some of these results are doubtful; see the notes after them.", "values": {"filled_shells": {"Mn 3d": {"electrons_per_atom": 5.5, "centre_eV": -3.59, "lower_mark_eV": -5.8, "upper_mark_eV": -2.0}, "Au 5d": {"electrons_per_atom": 9.7, "centre_eV": -5.49, "lower_mark_eV": -6.9, "upper_mark_eV": -3.6}, "Al 3p": {"electrons_per_atom": 2.6, "centre_eV": -4.61, "lower_mark_eV": -8.3, "upper_mark_eV": -0.8}}, "states_at_the_fermi_level_per_eV_per_atom": 0.33, "mean_states_per_eV_per_atom_in_ranges_from_the_fermi_level": {"−1.5 to 0 eV": 0.32, "−0.3 to 0 eV": 0.31, "0 to 0.3 eV": 0.39, "0 to 1.5 eV": 0.53}, "shares_at_the_fermi_level_percent": {"Mn 3d": 35, "Al 3p": 14, "Au 5d": 10, "the rest": 41}, "states_at_the_fermi_level_per_eV_per_atom_of_its_element": {"Mn 3d": 0.35, "Au 5d": 0.066, "Al 3p": 0.27}}, "structure": {"cell": {"a": 4.443, "b": 13.379, "c": 6.58}, "sites": [["Mn", "2a", 0, 0, 0], ["Mn", "2d", 0, 0, 0.5], ["Mn", "4i", 0, 0.3338, 0], ["Au", "4l", 0, 0.5, 0.2518], ["Au", "8n", 0, 0.1703, 0.2621], ["Al", "4j", 0, 0.3385, 0.5]], "relaxed_in": "r²SCAN", "starting_structure": "a calculated one from the Alexandria database"}, "ground_state": {"method": "r²SCAN", "program": "our DFT code", "energy_above_hull_meV_per_atom": 22, "magnetic_order": "antiferromagnetic", "kind_of_order_is_decided_in_this_method": false}, "notes_on_the_results": {"notes": ["Within 1.5 eV of the Fermi level the density of states, per eV and atom and averaged over about 0.1 eV, is highest (0.98) at the upper end of that range. Within 1.5 eV of the Fermi level it is lowest (0.30) at −0.25 eV.", "The rest of the states lies in shells that aren't named, such as most elements' outer s, or in no orbital, as between the atoms. At the Fermi level it is so large that the named shells are a poor description. Most metals' empty p shells aren't projected on, so their neighbours' counts and shares take in part of that weight.", "The remaining notes are on the crystal's structure and ground state.", "The magnetic order is undecided, since the lowest states are too close to rank with confidence.", "In its magnetic order, a distortion strains the crystal by up to 2.4% and shifts atoms by up to 0.03 Å, which is averaged out in the structure that is given."]}, "run_times": {"this_property": ["Our DFT code, r²SCAN single point with density of states (24 atoms, 144 k-points, 800-point k-mesh for the density of states, spin-polarised): 2.5 min on 16 vCPUs (AMD EPYC)."]}}